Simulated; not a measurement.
{"formula": "BaZn2Al2", "space_group": "I4/mmm", "property": "Bader charges", "method": {"name": "r²SCAN, with Bader's analysis of the density", "program": "our DFT code", "known_error": "In our tests on over 100 crystals, our DFT code's and VASP's mean charges of an element differed by 0.01 e in the median, and by about 0.3 e at most, in perchlorates, where our DFT code's match a calculation with all the electrons."}, "notes": ["A Bader charge is not an oxidation state: in a salt it's usually smaller, and in an alloy it also counts how the atoms share the space.", "Our own script averages the atoms' charges, and gives any maximum of the density on a bond between two like atoms of a non-metal or metalloid to those atoms.", "Electrons between the atoms, as in an electride, count as an atom's unless the density has a maximum there."], "structure": {"cell": {"a": 4.362, "c": 11.664}, "sites": [["Ba", "2a", 0, 0, 0], ["Zn", "4e", 0, 0, 0.3798], ["Al", "4d", 0, 0.5, 0.25]], "relaxed_in": "r²SCAN", "starting_structure": "a calculated one from the Open Quantum Materials Database"}, "values": {"mean_charges_e": {"Ba": 1.18, "Zn": -1.02, "Al": 0.43}, "mean_basin_volumes_Å3": {"Ba": 26.2, "Zn": 24.3, "Al": 18.1}}, "ground_state": {"method": "r²SCAN", "program": "our DFT code", "energy_above_hull_meV_per_atom": 3, "magnetic_order": "none"}, "run_times": {"this_property": ["Our DFT code, r²SCAN single point with Bader charges (5 atoms, 864 k-points): 12 s on 4 vCPUs (AMD EPYC)."]}}